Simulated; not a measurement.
{"series": "The Rh–Si system", "what_changes": "the share of Si, and with it the structure", "about": "These values are gathered from the members' own records, and the series may have further members that aren't given here. A pair of members is compared in the methods that have both. The methods disagree on it if two put it in opposite orders, each by more than any stated margin, and it's otherwise too close to tell if one is within that margin. Signs are counted likewise. A percentage is null where the mean size is within the margin. Agreement between methods doesn't show that they're right.", "quantities": [{"quantity": "the mean ρλ at 295 K, in 1e-16 Ω m²", "methods_and_checks": ["Plane-wave PAW DFT in our DFT code, on perfect crystals, each at its functional's own 0 K lattice."], "members": [{"member": "Cu (fcc), as the reference", "r²SCAN": 6.57, "PBEsol": 6.52, "RPBE": 6.92, "r²SCAN with spin–orbit coupling": 6.58, "LAK": 6.59, "TASK": 6.57, "HSE06": 6.58, "r²SCAN in VASP": 6.57}, {"member": "Rh (fcc)", "r²SCAN": 3.22, "PBEsol": 3.22, "RPBE": 3.31, "r²SCAN with spin–orbit coupling": 3.31, "LAK": 3.2, "TASK": 3.18, "HSE06": 3.58, "r²SCAN in VASP": 3.26}, {"member": "Rh2Si (space group Pnma)", "note": "In HSE06 the program warned of a possible lower state, with a gap or unpaired spins, though true metals can get that warning too. A search of the primitive cell found one 1.1 meV an atom lower, with moments of up to 0.27 µB. All other HSE06 values here are of the higher state. In HSE06 the lower one's mean ρλ is 16.2e-16 Ω m², or 1.01 times the higher one's. Hybrids tend to overstate metals' magnetism, and no finer mesh was tried, so the real crystal may have no such state.", "r²SCAN": 14.0, "PBEsol": 13.1, "RPBE": 14.0, "r²SCAN with spin–orbit coupling": 14.9, "LAK": 14.2, "TASK": 13.8, "HSE06": 16.1}, {"member": "RhSi (B20)", "r²SCAN": 76.5, "PBEsol": 74.9, "RPBE": 72.5, "r²SCAN with spin–orbit coupling": 78.1, "LAK": 77.5, "TASK": 76.9, "HSE06": 93.4}, {"member": "RhSi (MnP type)", "r²SCAN": 28.5, "PBEsol": 30.5, "RPBE": 29.7, "r²SCAN with spin–orbit coupling": 29.4, "LAK": 29.5, "TASK": 27.2, "HSE06": 33.2}], "agreement": {"margin": 0.05, "PBEsol against r²SCAN": {"on_each_member's_sign": {"agree": 5, "disagree": 0}, "on_each_pair's_order": {"agree": 10, "disagree": 0}, "mean_difference": -0.11, "mean_absolute_difference_as_percent_of_the_mean_size": 3.5, "mean_absolute_difference_in_changes_between_members_as_percent_of_their_mean_size": 4.8}, "RPBE against r²SCAN": {"on_each_member's_sign": {"agree": 5, "disagree": 0}, "on_each_pair's_order": {"agree": 10, "disagree": 0}, "mean_difference": -0.472, "mean_absolute_difference_as_percent_of_the_mean_size": 4.4, "mean_absolute_difference_in_changes_between_members_as_percent_of_their_mean_size": 6.4}, "r²SCAN with spin–orbit coupling against r²SCAN": {"on_each_member's_sign": {"agree": 5, "disagree": 0}, "on_each_pair's_order": {"agree": 10, "disagree": 0}, "mean_difference": 0.7, "mean_absolute_difference_as_percent_of_the_mean_size": 2.7, "mean_absolute_difference_in_changes_between_members_as_percent_of_their_mean_size": 2.4}, "LAK against r²SCAN": {"on_each_member's_sign": {"agree": 5, "disagree": 0}, "on_each_pair's_order": {"agree": 10, "disagree": 0}, "mean_difference": 0.44, "mean_absolute_difference_as_percent_of_the_mean_size": 1.7, "mean_absolute_difference_in_changes_between_members_as_percent_of_their_mean_size": 1.8}, "TASK against r²SCAN": {"on_each_member's_sign": {"agree": 5, "disagree": 0}, "on_each_pair's_order": {"agree": 10, "disagree": 0}, "mean_difference": -0.228, "mean_absolute_difference_as_percent_of_the_mean_size": 1.5, "mean_absolute_difference_in_changes_between_members_as_percent_of_their_mean_size": 2.1}, "HSE06 against r²SCAN": {"on_each_member's_sign": {"agree": 5, "disagree": 0}, "on_each_pair's_order": {"agree": 10, "disagree": 0}, "mean_difference": 4.81, "mean_absolute_difference_as_percent_of_the_mean_size": 18.7, "mean_absolute_difference_in_changes_between_members_as_percent_of_their_mean_size": 22.6}, "r²SCAN in VASP against r²SCAN": {"on_each_member's_sign": {"agree": 2, "disagree": 0}, "on_each_pair's_order": {"agree": 1, "disagree": 0}, "mean_difference": 0.02, "mean_absolute_difference_as_percent_of_the_mean_size": 0.4, "mean_absolute_difference_in_changes_between_members_as_percent_of_their_mean_size": 1.2}}}, {"quantity": "the bulk's mean phonon-limited resistivity at 295 K, in µΩ cm", "methods_and_checks": [{"for": ["Cu (fcc), as the reference", "Rh (fcc)"], "about": "Plane-wave PAW DFT in our DFT code, on perfect crystals, each at its functional's own 0 K lattice. The linearised Boltzmann equation was solved with harmonic phonons and their couplings from density-functional perturbation theory. It leaves out thermal expansion, anharmonicity, defects, and scattering by other electrons or by spins. A mean resistivity is that of the mean conductivity. A mean free path is the Fermi surface's ρλ over the resistivity, unless it's weighted by the current. This method passed its lab check on elemental metals. At room temperature the main method differed from the measured phonon-limited resistivities of 7 nonmagnetic cubic metals by 8% on average (6 too low), and gave no value for one hexagonal one. In the one magnet, whose scattering by spins it leaves out, it was 55% too low. It differed from less certain values for Ru by 13% on average (all too low)."}, {"for": ["Rh2Si (space group Pnma)", "RhSi (B20)", "RhSi (MnP type)"], "about": "Plane-wave PAW DFT in our DFT code, on perfect crystals, each at its functional's own 0 K lattice. The linearised Boltzmann equation was solved with harmonic phonons and their couplings from density-functional perturbation theory. It leaves out thermal expansion, anharmonicity, defects, and scattering by other electrons or by spins. A mean resistivity is that of the mean conductivity. A mean free path is the Fermi surface's ρλ over the resistivity, unless it's weighted by the current. This method missed its lab check. At room temperature the main method differed from the measured phonon-limited resistivities of 10 compounds by a factor of 1.6 on average (7 too low). Studies of one compound can differ by 70%. It differed from 16 less certain values, most of which include defects' resistance, by a factor of 1.9 on average (15 too low)."}], "members": [{"member": "Cu (fcc), as the reference", "r²SCAN": 1.66, "PBEsol": 1.62, "RPBE": 1.87}, {"member": "Rh (fcc)", "r²SCAN": 4.5, "PBEsol": 4.1, "RPBE": 4.96, "r²SCAN with spin–orbit coupling": 4.78}, {"member": "Rh2Si (space group Pnma)", "r²SCAN": 53.5, "PBEsol": 45.0, "RPBE": 57.9, "r²SCAN with spin–orbit coupling": 61.4}, {"member": "RhSi (B20)", "r²SCAN": 64.2, "PBEsol": 63.7, "RPBE": 70.5, "r²SCAN with spin–orbit coupling": 64.8}, {"member": "RhSi (MnP type)", "r²SCAN": 49.1, "PBEsol": 56.3, "RPBE": 56.0, "r²SCAN with spin–orbit coupling": 52.0}], "agreement": {"margin": 0.05, "PBEsol against r²SCAN": {"on_each_member's_sign": {"agree": 5, "disagree": 0}, "on_each_pair's_order": {"agree": 9, "disagree": 1}, "mean_difference": -0.448, "mean_absolute_difference_as_percent_of_the_mean_size": 9.6, "mean_absolute_difference_in_changes_between_members_as_percent_of_their_mean_size": 18.3}, "RPBE against r²SCAN": {"on_each_member's_sign": {"agree": 5, "disagree": 0}, "on_each_pair's_order": {"agree": 10, "disagree": 0}, "mean_difference": 3.65, "mean_absolute_difference_as_percent_of_the_mean_size": 10.6, "mean_absolute_difference_in_changes_between_members_as_percent_of_their_mean_size": 11.0}, "r²SCAN with spin–orbit coupling against r²SCAN": {"on_each_member's_sign": {"agree": 4, "disagree": 0}, "on_each_pair's_order": {"agree": 6, "disagree": 0}, "mean_difference": 2.92, "mean_absolute_difference_as_percent_of_the_mean_size": 6.8, "mean_absolute_difference_in_changes_between_members_as_percent_of_their_mean_size": 13.7}}}, {"quantity": "the mean resistivity of a 10 nm square line with diffuse walls at 295 K, in µΩ cm", "methods_and_checks": ["Plane-wave PAW DFT in our DFT code, on perfect crystals, each at its functional's own 0 K lattice. Each film or square line is a flawless single crystal at 295 K, with the bulk's bands, and with walls that are assumed to scatter every electron diffusely. Grain boundaries, liners, surface states and confinement are left out, so the narrowest widths only show that model's limit. It's solved in the relaxation-time approximation, in which each state takes the transport time of the nearest patch of the Fermi surface in the bulk's full Boltzmann solution for scattering by phonons. A mean is over 192 evenly spread orientations, as for long grains in series. This model passed its lab check on elemental metals' films. With diffuse faces the main method differed from 16 measured rises in resistivity of thin single-crystal films, of 6 elemental metals and nearly all from one laboratory, by 39% on average (12 too low), where our limit for passing is 50%, and gave about half of the one magnet's. It differed from 12 less certain values by a factor of 1.5 on average. An earlier study of this model missed a stricter limit on more films. Lines are unchecked. No compound has a firm check."], "members": [{"member": "Cu (fcc), as the reference", "r²SCAN": 8.12, "PBEsol": 8.03, "RPBE": 8.68}, {"member": "Rh (fcc)", "r²SCAN": 7.57, "PBEsol": 7.17, "RPBE": 8.1, "r²SCAN with spin–orbit coupling": 7.93}, {"member": "Rh2Si (space group Pnma)", "r²SCAN": 69.4, "PBEsol": 59.0, "RPBE": 74.4, "r²SCAN with spin–orbit coupling": 77.5}, {"member": "RhSi (B20)", "note": "Crystals of this chiral structure can have topological surface states that conduct, which this model lacks, so its narrow films and lines may be far too resistive.", "r²SCAN": 147.0, "PBEsol": 145.0, "RPBE": 149.0, "r²SCAN with spin–orbit coupling": 149.0}, {"member": "RhSi (MnP type)", "r²SCAN": 175.0, "PBEsol": 183.0, "RPBE": 188.0, "r²SCAN with spin–orbit coupling": 180.0}], "agreement": {"margin": 0.2, "PBEsol against r²SCAN": {"on_each_member's_sign": {"agree": 5, "disagree": 0}, "on_each_pair's_order": {"agree": 10, "disagree": 0}, "mean_difference": -0.978, "mean_absolute_difference_as_percent_of_the_mean_size": 5.1, "mean_absolute_difference_in_changes_between_members_as_percent_of_their_mean_size": 8.2}, "RPBE against r²SCAN": {"on_each_member's_sign": {"agree": 5, "disagree": 0}, "on_each_pair's_order": {"agree": 10, "disagree": 0}, "mean_difference": 4.22, "mean_absolute_difference_as_percent_of_the_mean_size": 5.2, "mean_absolute_difference_in_changes_between_members_as_percent_of_their_mean_size": 6.2}, "r²SCAN with spin–orbit coupling against r²SCAN": {"on_each_member's_sign": {"agree": 4, "disagree": 0}, "on_each_pair's_order": {"agree": 6, "disagree": 0}, "mean_difference": 3.86, "mean_absolute_difference_as_percent_of_the_mean_size": 3.9, "mean_absolute_difference_in_changes_between_members_as_percent_of_their_mean_size": 4.5}}}]}